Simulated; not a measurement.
{"material": "Pmmn RuB₂(100) on R-3 Mo₃Te₄(01-12)", "family": "joints between two conductors", "design": {"substrate": "Mo3Te4", "film": "RuB2", "fit": 1}, "method": "One abrupt interface between two stoichiometric slabs in vacuum, at 0 K, with the film strained to the substrate. Indices are on the axes of each space group's standard setting. Each crystal was relaxed beforehand in r²SCAN+rVV10 in VASP. The learned potential PET-MAD ranked its faces and endings, and with D3 chose the arrangement, and but for magnetic metals and some other magnets set the film's thinning and inner displacements and each slab's far face, which DFT holds as they are. r²SCAN+rVV10 in our DFT code (PAW, 480 eV, dipole correction) relaxed up to 6 Å on each side of the interface, and the same atoms of each slab alone, for up to three pairs of endings. The values are those of the pair with the highest work of separation less the cost of its two cuts, which is the potential's less what the bare slabs gain in DFT.", "check_against_measurements": {"summary": "The works were compared with published values for 30 pairs. The 6 pairs of solid elements, whose values rest on estimated surface energies, were 0.27 J/m² off (root mean square), but the 24 of a metal on a carbide, nitride or boride, mostly measured as liquid drops and then raised by 28% (the median by which the solid metals' calculated surface energies exceed their liquids' measured surface tensions), were 1.3 J/m² too high on average, and their differences hardly beat predicting none (1.15 against 1.26 J/m²). The work functions of 41 faces, nearly all of elements, were 0.31 eV off, and 0.11 eV too low on average. Works between other compounds, and the distance, are unchecked. About a fifth of the library was added after this comparison: most of its magnets, ordered alloys and semimetals, every crystal of over 24 atoms, and those with Pr, Nd or a noble gas.", "properties": {"work of separation": {"bar": "missed, with an error in a change of 1.18 J/m², against a bar of 0.45 and 1.44 for predicting no change", "least_change_taken_as_resolved": "1.45 J/m²"}, "contact potential": {"bar": "missed, with an error in a change of 0.41 eV, against a bar of 0.30 and 0.82 for predicting no change", "least_change_taken_as_resolved": "0.45 eV"}}}, "warnings": ["Nothing tests how far the two crystals would react in time, or whether this interface could be grown. Other faces, endings or oxygen contents can give very different values."], "caution": "Some of these results are doubtful; see the notes after them.", "substrate": {"formula": "Mo3Te4", "space_group": "R-3", "lattice_lengths_A": [10.278, 10.278, 11.773], "face": "(01-12)", "cells_in_the_ending": 1, "outer_planes_before_relaxing": "Te, Te at 0.4 Å, Mo at 1.2 Å, Mo at 1.8 Å (the cut goes through a plane of Te₂, and leaves it partly filled, with Te)", "on_the_relaxed_bare_face": "each element's outermost atom lies at a depth of 0.0 Å for Te and 1.2 Å for Mo", "bare_work_function_eV": 5.23}, "film": {"formula": "RuB2", "space_group": "Pmmn", "lattice_lengths_A": [2.861, 4.645, 4.038], "face": "(100)", "cells_in_the_ending": 1, "outer_planes_before_relaxing": "RuB₂, RuB₂ at 1.4 Å, RuB₂ at 2.9 Å", "on_the_relaxed_bare_face": "each element's outermost atom lies at a depth of 0.0 Å for B and 0.2 Å for Ru", "note": "The lattice lengths are the unstrained crystal's, and the bare levels the strained film's.", "bare_work_function_eV": 5.15}, "fit": "8 cells of RuB₂(100) on 2 of Mo₃Te₄(01-12), with [013] along [2-201], in 146.2 Å² and 276 atoms; the film is strained by +1.6% and −4.1% in the plane and +1.1% along its normal", "values": {"work_of_separation_J_per_m2": 1.04, "shortest_distance_across_A": 2.22, "contact_potential_eV": -0.08}, "standard_errors": {}, "definitions": {"work_of_separation_J_per_m2": "The energy to part the interface into two relaxed slabs, with the film still strained.", "shortest_distance_across_A": "The shortest distance between an atom of the substrate and one of the film.", "contact_potential_eV": "The film's work function less the substrate's, on the bare faces that join."}, "search": ["the learned potential PET-MAD, with D3's dispersion, relaxed 32 placings, and has a work of separation of 1.24 J/m² for this one", "Mo₃Te₄ ends, before relaxing and in one cell of its face, in Te, Te at 0.4 Å, Mo at 1.2 Å, Mo at 1.8 Å (the cut goes through a plane of Te₂, and leaves it partly filled, with Te)", "RuB₂ ends, before relaxing and in one cell of its face, in RuB₂, RuB₂ at 1.4 Å, RuB₂ at 2.9 Å"], "other_endings": [], "bonding": "shortest distance across 2.22 Å (B–Mo, the film's atom first); contacts within 1.17 times their covalent radii and 0.7 Å of both atoms' shortest: B–Mo 3.4 per nm² at 2.22–2.49 Å, B–Te 3.4 per nm² at 2.25–2.39 Å, Ru–Te 4.8 per nm² at 2.57–3.14 Å, Ru–Mo 3.4 per nm² at 2.90–3.13 Å", "structure": {"cell_A": [[7.114, 10.278, 0.0], [-7.114, 10.278, 0.0], [0.0, 0.0, 40.32]], "symbols": "Te Te Mo Mo Te Te Mo Mo Te Te Mo Mo Te Te Te Te Mo Mo Te Te Mo Mo Te Te Mo Mo Te Te Te Te Mo Mo Te Te Mo Mo Te Te Mo Mo Te Te Te Te Mo Mo Te Te Mo Mo Te Te Mo Mo Te Te Te Te Mo Mo Te Te Mo Mo Te Te Mo Mo Te Te Te Te Mo Mo Te Te Mo Mo Te Te Mo Mo Te Te Ru B B Ru B B Ru B B Ru B B Ru B B Ru B B Ru B B Ru B B Ru B B Ru B B Ru B B Ru B B Ru B B Ru B B Ru B B Ru B B Ru B B Ru B B Ru B B Ru B B Ru B B Ru B B Ru B B Ru B B Ru B B Ru B B Ru B B Ru B B Ru B B Ru B B Ru B B Ru B B Ru B B Ru B B Ru B B Ru B B Ru B B Ru B B Ru B B Ru B B Ru B B Ru B B Ru B B Ru B B Ru B B Ru B B Ru B B Ru B B Ru B B Ru B B Ru B B Ru B B Ru B B Ru B B Ru B B Ru B B Ru B B Ru B B Ru B B Ru B B Ru B B Ru B B Ru B B Ru B B", "substrate_atoms": 84, "positions_from_the_learned_potential_A": [[-2.43, 15.45, 6.97], [1.06, 3.73, 7.39], [2.38, 5.97, 8.24], [-3.72, 13.95, 8.84], [3.54, 8.3, 9.07], [0.07, 7.07, 9.27], [-2.5, 16.11, 9.66], [1.06, 4.54, 10.03], [-1.48, 13.54, 10.38], [-5.06, 12.18, 10.48], [2.36, 6.67, 10.91], [-3.84, 14.51, 11.49], [-2.0, 10.26, 11.87], [1.35, 8.94, 12.26], [-2.34, 16.74, 12.32], [0.99, 5.13, 12.72], [-4.29, 11.17, 13.06], [3.76, 8.74, 13.68], [-3.05, 13.48, 14.02], [0.49, 1.86, 14.11], [-2.07, 10.93, 14.53], [1.45, 9.63, 14.89], [-1.11, 18.69, 15.31], [2.43, 7.07, 15.4], [-4.38, 11.81, 15.74], [3.67, 9.39, 16.36], [-1.43, 15.22, 16.64], [1.84, 3.77, 17.18], [-1.96, 11.59, 17.14], [-5.75, 10.32, 17.57], [3.43, 5.94, 17.86], [-2.79, 13.83, 18.58], [4.95, 8.18, 18.41], [1.25, 7.15, 19.01], [-1.35, 15.96, 19.26], [2.1, 4.57, 19.71], [-0.51, 13.36, 20.13], [-4.14, 12.34, 20.65], [3.77, 6.94, 20.45], [-2.74, 14.62, 21.28], [5.84, 9.13, 21.23], [2.01, 5.8, 22.0], [-2.43, 5.18, 6.97], [1.06, 14.01, 7.39], [2.38, 16.24, 8.24], [3.39, 13.95, 8.84], [-3.57, 8.3, 9.07], [0.07, 17.34, 9.27], [-2.5, 5.83, 9.66], [1.06, 14.81, 10.03], [-1.48, 3.27, 10.38], [2.06, 12.18, 10.48], [2.36, 16.94, 10.91], [3.27, 14.51, 11.49], [5.11, 10.26, 11.87], [-5.76, 8.94, 12.26], [-2.34, 6.46, 12.32], [0.99, 15.41, 12.72], [2.82, 11.17, 13.06], [-3.35, 8.74, 13.68], [4.06, 13.48, 14.02], [0.49, 12.14, 14.11], [5.04, 10.93, 14.53], [-5.66, 9.63, 14.89], [-1.11, 8.42, 15.31], [-4.68, 7.07, 15.4], [2.73, 11.81, 15.74], [-3.44, 9.39, 16.36], [-1.53, 5.04, 16.9], [2.0, 14.02, 17.46], [5.05, 11.7, 17.29], [1.4, 10.3, 17.58], [-3.78, 6.04, 18.08], [4.31, 14.01, 19.02], [-2.69, 8.48, 18.91], [1.08, 17.37, 19.05], [-1.53, 5.97, 19.43], [2.04, 14.9, 20.07], [-0.48, 3.56, 20.57], [3.11, 12.52, 21.11], [-4.01, 6.97, 20.88], [-2.8, 4.88, 21.7], [-1.45, 7.45, 21.6], [-0.48, 16.06, 21.88], [1.65, 4.08, 33.26], [-1.38, 15.16, 33.35], [2.92, 5.74, 33.33], [-2.59, 16.39, 32.06], [-2.18, 14.29, 32.03], [-3.93, 14.76, 32.01], [1.62, 4.09, 30.5], [-1.46, 15.18, 30.56], [2.98, 5.72, 30.56], [-2.6, 16.42, 29.11], [-2.18, 14.31, 29.11], [-3.95, 14.8, 29.1], [1.62, 4.12, 27.7], [-1.46, 15.22, 27.67], [2.98, 5.74, 27.68], [-2.58, 16.45, 26.27], [-2.17, 14.35, 26.23], [-3.93, 14.82, 26.26], [1.58, 4.13, 24.9], [-1.48, 15.25, 24.78], [2.96, 5.73, 24.87], [-2.67, 16.55, 23.46], [-2.24, 14.35, 23.41], [-3.95, 14.76, 23.45], [-6.36, 10.5, 33.26], [-2.27, 11.3, 33.35], [-5.08, 12.17, 33.33], [-3.48, 12.54, 32.06], [-3.07, 10.43, 32.03], [-4.81, 10.91, 32.01], [-6.38, 10.52, 30.5], [-2.34, 11.33, 30.56], [-5.03, 12.14, 30.56], [-3.49, 12.57, 29.11], [-3.07, 10.46, 29.11], [-4.84, 10.95, 29.1], [-6.37, 10.54, 27.64], [-2.36, 11.37, 27.66], [-5.02, 12.16, 27.65], [-3.48, 12.59, 26.21], [-3.07, 10.49, 26.2], [-4.84, 10.98, 26.18], [-6.36, 10.57, 24.66], [-2.33, 11.39, 24.73], [-5.0, 12.21, 24.69], [-3.43, 12.52, 23.33], [-3.06, 10.46, 23.38], [-4.74, 10.9, 23.41], [-1.91, 9.21, 33.26], [2.18, 10.02, 33.35], [-0.63, 10.88, 33.33], [0.96, 11.25, 32.06], [1.37, 9.15, 32.03], [-0.37, 9.62, 32.01], [-1.94, 9.23, 30.5], [2.1, 10.05, 30.56], [-0.58, 10.85, 30.56], [0.96, 11.29, 29.11], [1.38, 9.18, 29.11], [-0.39, 9.66, 29.1], [-1.94, 9.26, 27.65], [2.1, 10.09, 27.68], [-0.59, 10.88, 27.68], [0.96, 11.32, 26.28], [1.36, 9.22, 26.25], [-0.39, 9.7, 26.23], [-1.93, 9.28, 24.73], [2.11, 10.13, 24.8], [-0.59, 10.93, 24.78], [0.95, 11.32, 23.5], [1.35, 9.25, 23.46], [-0.29, 9.68, 23.5], [-0.13, 16.92, 33.26], [-3.16, 7.45, 33.35], [1.15, 18.59, 33.33], [-4.37, 8.68, 32.06], [-3.96, 6.58, 32.03], [1.41, 17.33, 32.01], [-0.16, 16.94, 30.5], [-3.23, 7.48, 30.56], [1.2, 18.56, 30.56], [-4.38, 8.72, 29.11], [-3.96, 6.61, 29.11], [1.39, 17.37, 29.1], [-0.14, 16.96, 27.62], [-3.26, 7.51, 27.65], [1.2, 18.58, 27.65], [-4.38, 8.74, 26.25], [-3.97, 6.64, 26.18], [1.37, 17.41, 26.16], [-0.15, 17.0, 24.6], [-3.27, 7.52, 24.69], [1.2, 18.62, 24.68], [-4.35, 8.76, 23.41], [-3.89, 6.62, 23.17], [1.52, 17.43, 23.32], [-2.8, 5.36, 33.26], [1.29, 6.17, 33.35], [-1.52, 7.03, 33.33], [0.07, 7.4, 32.06], [0.48, 5.3, 32.03], [-1.26, 5.77, 32.01], [-2.82, 5.38, 30.5], [1.21, 6.19, 30.56], [-1.47, 7.0, 30.56], [0.07, 7.43, 29.11], [0.49, 5.32, 29.11], [-1.28, 5.81, 29.1], [-2.83, 5.4, 27.65], [1.21, 6.23, 27.7], [-1.5, 7.03, 27.69], [0.05, 7.46, 26.33], [0.45, 5.35, 26.29], [-1.31, 5.83, 26.22], [-2.87, 5.42, 24.71], [1.22, 6.26, 24.91], [-1.52, 7.04, 24.83], [0.08, 7.55, 23.63], [0.43, 5.4, 23.58], [-1.25, 5.81, 23.33], [-1.02, 13.07, 33.26], [3.07, 13.87, 33.35], [0.26, 14.74, 33.33], [1.85, 15.11, 32.06], [2.26, 13.0, 32.03], [0.52, 13.48, 32.01], [-1.05, 13.08, 30.5], [2.99, 13.9, 30.56], [0.31, 14.71, 30.56], [1.85, 15.14, 29.11], [2.27, 13.03, 29.11], [0.5, 13.52, 29.1], [-1.04, 13.11, 27.65], [2.97, 13.94, 27.65], [0.31, 14.73, 27.66], [1.84, 15.18, 26.24], [2.27, 13.09, 26.18], [0.51, 13.55, 26.21], [-1.04, 13.14, 24.73], [2.95, 13.96, 24.66], [0.31, 14.76, 24.75], [1.72, 15.26, 23.24], [2.24, 13.11, 23.19], [0.57, 13.47, 23.45], [3.43, 11.78, 33.26], [0.4, 2.31, 33.35], [4.7, 13.45, 33.33], [-0.82, 3.54, 32.06], [-0.41, 1.44, 32.03], [4.97, 12.19, 32.01], [3.4, 11.8, 30.5], [0.32, 2.34, 30.56], [4.75, 13.42, 30.56], [-0.82, 3.58, 29.11], [-0.4, 1.47, 29.11], [4.95, 12.23, 29.1], [3.41, 11.83, 27.64], [0.32, 2.37, 27.65], [4.75, 13.45, 27.66], [-0.84, 3.6, 26.23], [-0.4, 1.5, 26.19], [4.94, 12.26, 26.2], [3.4, 11.88, 24.73], [0.36, 2.4, 24.74], [4.75, 13.5, 24.7], [-0.77, 3.6, 23.38], [-0.47, 1.53, 23.43], [4.99, 12.26, 23.38], [2.54, 7.93, 33.26], [-0.49, 19.01, 33.35], [3.81, 9.6, 33.33], [5.41, 9.97, 32.06], [-1.3, 18.14, 32.03], [4.08, 8.34, 32.01], [2.51, 7.95, 30.5], [-0.57, 19.04, 30.56], [3.87, 9.57, 30.56], [5.41, 10.0, 29.11], [-1.29, 18.17, 29.11], [4.06, 8.38, 29.1], [2.51, 7.98, 27.66], [-0.56, 19.07, 27.67], [3.86, 9.6, 27.68], [5.42, 10.03, 26.31], [-1.27, 18.2, 26.19], [4.08, 8.4, 26.25], [2.51, 8.0, 24.79], [-0.57, 19.1, 24.73], [3.83, 9.66, 24.85], [5.33, 10.15, 23.57], [-1.36, 18.34, 23.26], [4.07, 8.42, 23.54]], "relaxed_positions_A": [[-2.43, 15.45, 6.97], [1.06, 3.73, 7.39], [2.38, 5.97, 8.24], [-3.72, 13.95, 8.84], [3.54, 8.3, 9.07], [0.07, 7.07, 9.27], [-2.5, 16.11, 9.66], [1.06, 4.54, 10.03], [-1.48, 13.54, 10.38], [-5.06, 12.18, 10.48], [2.36, 6.67, 10.91], [-3.84, 14.51, 11.49], [-2.0, 10.26, 11.87], [1.35, 8.94, 12.26], [-2.34, 16.74, 12.32], [0.99, 5.13, 12.72], [-4.29, 11.17, 13.06], [3.76, 8.74, 13.68], [-3.05, 13.48, 14.02], [0.49, 1.86, 14.11], [-2.07, 10.93, 14.53], [1.45, 9.63, 14.89], [-1.11, 18.69, 15.31], [2.43, 7.07, 15.4], [-4.38, 11.81, 15.74], [3.67, 9.39, 16.36], [-1.49, 15.25, 16.68], [1.83, 3.75, 17.16], [-1.98, 11.61, 17.15], [-5.76, 10.3, 17.54], [3.36, 5.94, 17.91], [-2.86, 13.83, 18.64], [4.78, 8.19, 18.51], [1.26, 7.22, 19.13], [-1.44, 15.95, 19.31], [2.0, 4.55, 19.69], [-0.6, 13.28, 20.16], [-4.26, 12.33, 20.67], [3.74, 6.97, 20.62], [-2.84, 14.55, 21.36], [5.91, 9.1, 21.32], [1.91, 5.66, 21.97], [-2.43, 5.18, 6.97], [1.06, 14.01, 7.39], [2.38, 16.24, 8.24], [3.39, 13.95, 8.84], [-3.57, 8.3, 9.07], [0.07, 17.34, 9.27], [-2.5, 5.83, 9.66], [1.06, 14.81, 10.03], [-1.48, 3.27, 10.38], [2.06, 12.18, 10.48], [2.36, 16.94, 10.91], [3.27, 14.51, 11.49], [5.11, 10.26, 11.87], [-5.76, 8.94, 12.26], [-2.34, 6.46, 12.32], [0.99, 15.41, 12.72], [2.82, 11.17, 13.06], [-3.35, 8.74, 13.68], [4.06, 13.48, 14.02], [0.49, 12.14, 14.11], [5.04, 10.93, 14.53], [-5.66, 9.63, 14.89], [-1.11, 8.42, 15.31], [-4.68, 7.07, 15.4], [2.73, 11.81, 15.74], [-3.44, 9.39, 16.36], [-1.56, 5.09, 16.96], [1.94, 14.01, 17.5], [5.07, 11.7, 17.24], [1.37, 10.28, 17.55], [-3.81, 6.02, 18.19], [4.24, 14.0, 19.06], [-2.75, 8.49, 18.94], [1.01, 17.35, 19.1], [-1.56, 5.93, 19.51], [2.04, 14.9, 20.14], [-0.56, 3.52, 20.58], [3.19, 12.47, 21.23], [-4.11, 6.95, 20.96], [-2.86, 4.86, 21.84], [-1.51, 7.42, 21.63], [-0.58, 15.92, 21.86], [1.65, 4.11, 33.34], [-1.38, 15.19, 33.43], [2.93, 5.78, 33.42], [-2.59, 16.43, 32.14], [-2.18, 14.32, 32.12], [-3.92, 14.8, 32.09], [1.63, 4.13, 30.58], [-1.45, 15.22, 30.64], [2.98, 5.75, 30.64], [-2.59, 16.46, 29.19], [-2.17, 14.35, 29.19], [-3.94, 14.84, 29.19], [1.61, 4.15, 27.76], [-1.46, 15.25, 27.75], [2.97, 5.77, 27.76], [-2.59, 16.48, 26.35], [-2.17, 14.37, 26.31], [-3.94, 14.85, 26.32], [1.58, 4.15, 24.94], [-1.48, 15.28, 24.87], [2.97, 5.74, 24.89], [-2.57, 16.56, 23.51], [-2.21, 14.35, 23.48], [-3.94, 14.81, 23.46], [-6.35, 10.53, 33.34], [-2.27, 11.34, 33.43], [-5.08, 12.2, 33.42], [-3.48, 12.57, 32.14], [-3.07, 10.47, 32.12], [-4.81, 10.94, 32.09], [-6.38, 10.55, 30.58], [-2.34, 11.37, 30.64], [-5.02, 12.17, 30.64], [-3.48, 12.61, 29.19], [-3.06, 10.5, 29.19], [-4.83, 10.98, 29.19], [-6.38, 10.57, 27.71], [-2.37, 11.39, 27.73], [-5.03, 12.19, 27.73], [-3.48, 12.62, 26.29], [-3.07, 10.51, 26.26], [-4.84, 11.0, 26.25], [-6.37, 10.59, 24.74], [-2.34, 11.4, 24.8], [-5.02, 12.24, 24.78], [-3.46, 12.55, 23.43], [-3.06, 10.5, 23.4], [-4.76, 10.92, 23.48], [-1.91, 9.25, 33.34], [2.18, 10.06, 33.43], [-0.63, 10.92, 33.42], [0.97, 11.29, 32.14], [1.38, 9.19, 32.12], [-0.36, 9.66, 32.09], [-1.93, 9.27, 30.58], [2.11, 10.08, 30.64], [-0.58, 10.89, 30.64], [0.96, 11.32, 29.19], [1.38, 9.21, 29.19], [-0.39, 9.7, 29.19], [-1.94, 9.28, 27.73], [2.09, 10.11, 27.75], [-0.59, 10.91, 27.75], [0.98, 11.34, 26.35], [1.38, 9.22, 26.31], [-0.39, 9.73, 26.3], [-1.91, 9.29, 24.8], [2.1, 10.13, 24.85], [-0.6, 10.96, 24.85], [0.96, 11.32, 23.59], [1.35, 9.26, 23.48], [-0.32, 9.73, 23.52], [-0.13, 16.96, 33.34], [-3.16, 7.49, 33.43], [1.15, 18.63, 33.42], [-4.37, 8.72, 32.14], [-3.96, 6.62, 32.12], [1.41, 17.37, 32.09], [-0.15, 16.97, 30.58], [-3.23, 7.51, 30.64], [1.2, 18.6, 30.64], [-4.37, 8.75, 29.19], [-3.95, 6.64, 29.19], [1.39, 17.41, 29.19], [-0.15, 16.99, 27.72], [-3.26, 7.54, 27.73], [1.2, 18.61, 27.73], [-4.37, 8.76, 26.32], [-3.96, 6.66, 26.26], [1.38, 17.44, 26.24], [-0.14, 17.02, 24.76], [-3.27, 7.54, 24.77], [1.2, 18.65, 24.77], [-4.34, 8.76, 23.5], [-3.92, 6.62, 23.24], [1.47, 17.49, 23.33], [-2.79, 5.4, 33.34], [1.29, 6.2, 33.43], [-1.52, 7.06, 33.42], [0.08, 7.43, 32.14], [0.49, 5.33, 32.12], [-1.25, 5.8, 32.09], [-2.82, 5.41, 30.58], [1.22, 6.23, 30.64], [-1.47, 7.04, 30.64], [0.07, 7.47, 29.19], [0.49, 5.36, 29.19], [-1.27, 5.84, 29.19], [-2.83, 5.42, 27.72], [1.2, 6.26, 27.76], [-1.49, 7.05, 27.76], [0.05, 7.49, 26.38], [0.46, 5.37, 26.34], [-1.32, 5.85, 26.28], [-2.88, 5.42, 24.78], [1.2, 6.28, 24.94], [-1.51, 7.05, 24.87], [0.07, 7.57, 23.64], [0.4, 5.4, 23.62], [-1.28, 5.82, 23.38], [-1.02, 13.1, 33.34], [3.07, 13.91, 33.43], [0.26, 14.77, 33.42], [1.86, 15.14, 32.14], [2.27, 13.04, 32.12], [0.52, 13.51, 32.09], [-1.04, 13.12, 30.58], [3.0, 13.94, 30.64], [0.31, 14.74, 30.64], [1.85, 15.18, 29.19], [2.27, 13.07, 29.19], [0.5, 13.55, 29.19], [-1.05, 13.14, 27.73], [2.96, 13.97, 27.72], [0.31, 14.76, 27.73], [1.84, 15.21, 26.28], [2.27, 13.1, 26.24], [0.5, 13.57, 26.28], [-1.04, 13.16, 24.81], [2.91, 13.98, 24.72], [0.3, 14.8, 24.82], [1.67, 15.32, 23.22], [2.25, 13.13, 23.21], [0.58, 13.49, 23.54], [3.43, 11.82, 33.34], [0.4, 2.35, 33.43], [4.71, 13.49, 33.42], [-0.81, 3.58, 32.14], [-0.4, 1.48, 32.12], [4.97, 12.23, 32.09], [3.4, 11.84, 30.58], [0.33, 2.37, 30.64], [4.76, 13.46, 30.64], [-0.82, 3.61, 29.19], [-0.4, 1.5, 29.19], [4.95, 12.27, 29.19], [3.39, 11.86, 27.72], [0.31, 2.4, 27.73], [4.75, 13.47, 27.73], [-0.83, 3.63, 26.3], [-0.39, 1.52, 26.26], [4.94, 12.29, 26.27], [3.4, 11.87, 24.81], [0.34, 2.41, 24.81], [4.72, 13.5, 24.79], [-0.83, 3.62, 23.49], [-0.48, 1.56, 23.47], [4.93, 12.29, 23.35], [2.54, 7.97, 33.34], [-0.49, 19.05, 33.43], [3.82, 9.63, 33.42], [5.41, 10.0, 32.14], [-1.29, 18.18, 32.12], [4.08, 8.37, 32.09], [2.51, 7.98, 30.58], [-0.56, 19.07, 30.64], [3.87, 9.6, 30.64], [5.41, 10.04, 29.19], [-1.29, 18.2, 29.19], [4.06, 8.41, 29.19], [2.51, 7.99, 27.73], [-0.57, 19.1, 27.74], [3.86, 9.62, 27.75], [5.42, 10.06, 26.36], [-1.27, 18.22, 26.27], [4.07, 8.43, 26.31], [2.5, 8.01, 24.83], [-0.58, 19.14, 24.81], [3.83, 9.66, 24.9], [5.33, 10.16, 23.63], [-1.31, 18.33, 23.33], [4.1, 8.43, 23.56]], "largest_force_eV_per_A": 0.079}, "notes_on_the_results": {"warnings": ["The joined cell has rearranged, moving an atom of Te in Mo₃Te₄ by 2.8 Å, and another search could end elsewhere.", "The crystals have begun to react or mix, and the values include that. These atoms have lost at least half of their shortest bonds to their own crystal, and are bonded to the other: 1 Te of Mo₃Te₄ (from Mo to B)."]}, "run_times": ["structure search with the learned potential PET-MAD and D3 (276 atoms): 550 s on 16 vCPUs (Intel Xeon).", "r²SCAN+rVV10 relaxation of a slab in our DFT code, 3 runs (84 to 276 atoms): 117 to 1,914 s each on 16 vCPUs (AMD EPYC, Intel Xeon).", "r²SCAN+rVV10 single point of a slab in our DFT code (276 atoms): 558 s on 60 vCPUs (Intel Xeon).", "r²SCAN+rVV10 single point of a slab in our DFT code, 2 runs (84 to 192 atoms): 113 to 164 s each on 16 vCPUs (AMD EPYC)."]}